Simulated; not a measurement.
{"formula": "AlTi3N4", "space_group": "Pm-3m", "property": "surface energy and work function", "of": {"face": "(2 1 0)", "terminations": ["half a plane of Ti2N2, with AlTiN2 at 0.94 Å beneath it as cut", "half a plane of Ti2N2, with AlTiN2 at 0.94 Å beneath it as cut"]}, "method": {"name": "r²SCAN on a slab", "program": "dft", "known_error": "In our r²SCAN tests, work functions were 0.2 eV too low on average and up to 0.7 (37 faces of 16 crystals), and five elements' mean surface energies within 21% of measurement; compounds' are untested."}, "notes": ["The surface stress is rough: in our test on one face of a metal, it went from 0.8 to 1.9 N/m with the mesh and the thickness.", "The cut leaves half of one plane on each side, and a face that ends in a whole plane can have very different values.", "The cut breaks 25.3 Al–Ti (2.97 Å), 25.3 Ti–Ti (2.97 Å), 22.8 Ti–N (2.10 Å) and 7.6 Al–N (2.10 Å) bonds per nm², for the two new faces together.", "The slab's two sides end in the same planes, but their atoms may lie differently, so its energy and stress are their means, and any pair of numbers has one for each.", "The slab is bare and stoichiometric. A learned potential (PET-OMat) chose its cut and starting positions, from which r²SCAN relaxed it, with its middle held. A reconstruction may have been missed, and no other thickness was tried."], "values": {"mean_surface_energy_J_per_m2": 2.14, "work_function_eV": [2.64, 3.56], "mean_tensile_surface_stress_averaged_over_directions_N_per_m": 2.2, "outer_atoms_move_out_from_slab_middle_A": [{"Ti": -0.14, "N": 0.0}, {"Ti": -0.2, "N": 0.0}]}, "structure": {"cell": {"a": 4.201}, "sites": [["Al", "1a", 0, 0, 0], ["Ti", "3c", 0, 0.5, 0.5], ["N", "1b", 0.5, 0.5, 0.5], ["N", "3d", 0.5, 0, 0]], "relaxed_in": "r²SCAN", "starting_structure": "an ordered model of a disordered alloy, made by putting other elements into a structure from the Materials Project or the Crystallography Open Database and relaxing it with the learned potential PET-OMat", "slab": {"atoms": 48, "thickness_A": 11.3, "surface_cell": {"a": 4.2, "b": 9.39, "gamma": 90.0}}}, "ground_state": {"method": "r²SCAN", "program": "dft", "energy_above_hull_meV_per_atom": 169, "magnetic_order": "none"}, "notes_on_the_results": {"notes": ["Another cut of this face gives 2.16 J/m², as the mean of its two sides."]}, "run_times": {"this_property": ["The learned potential PET-OMat, first guess at the structure, which DFT may not use (8 atoms): 10 s on 4 vCPUs (AMD EPYC).", "The learned potential PET-OMat, screening and relaxations of candidate slabs, 3 runs (at most 112 atoms): from 30 s to 67 s (both of those: 1 face) on 16 vCPUs, summing to 2.5 min.", "r²SCAN relaxation in a fixed cell, 4 runs (cell with vacuum): from 15 s (24 atoms, 81 k-points, 5 steps) to 88 s (48 atoms, 36 k-points, 7 steps) on 16 vCPUs (AMD EPYC), summing to 3.5 min.", "r²SCAN single point, 4 runs (cell with vacuum): from 8 s (24 atoms, 169 k-points) to 63 s (48 atoms, 78 k-points) on 16 vCPUs (AMD EPYC), summing to 2.8 min.", "r²SCAN single point, 3 runs (8 atoms): from 15 s (2,704 k-points) to 36 s (2,860 k-points) on 4 vCPUs (AMD EPYC), summing to 83 s.", "Together these used 2.4 vCPU-hours.", "These runs were for 4 cuts of its faces together."]}}